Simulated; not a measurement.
{"formula": "La2ZnIn8", "space_group": "P4/mmm", "property": "Bader charges", "method": {"name": "r²SCAN, with Bader's analysis of the density", "program": "our DFT code", "known_error": "In our tests on over 100 crystals, our DFT code's and VASP's mean charges of an element differed by 0.01 e in the median, and by about 0.3 e at most, in perchlorates, where our DFT code's match a calculation with all the electrons."}, "notes": ["Sites are numbered by element in the order of the structure's list, and are given only where an element's atoms differ by 0.05 e or more.", "A Bader charge is not an oxidation state: in a salt it's usually smaller, and in an alloy it also counts how the atoms share the space.", "Our own script averages the atoms' charges, and gives any maximum of the density on a bond between two like atoms of a non-metal or metalloid to those atoms.", "Electrons between the atoms, as in an electride, count as an atom's unless the density has a maximum there."], "values": {"mean_charges_e": {"La": 1.24, "Zn": -0.17, "In": -0.29}, "charges_of_unlike_sites_e": {"In1": -0.42, "In2": -0.36, "In3": -0.19}, "mean_basin_volumes_Å3": {"La": 23.8, "Zn": 17.7, "In": 27.8}}, "structure": {"cell": {"a": 4.839, "c": 12.286}, "sites": [["La", "2g", 0, 0, 0.3083], ["Zn", "1a", 0, 0, 0], ["In", "2e", 0, 0.5, 0.5], ["In", "2h", 0.5, 0.5, 0.3074], ["In", "4i", 0, 0.5, 0.1236]], "relaxed_in": "r²SCAN", "starting_structure": "a calculated one from the Alexandria database"}, "ground_state": {"method": "r²SCAN", "program": "our DFT code", "energy_above_hull_meV_per_atom": 28, "magnetic_order": "none"}, "run_times": {"this_property": ["Our DFT code, r²SCAN single point with Bader charges (11 atoms, 300 k-points): 31 s on 4 vCPUs (AMD EPYC)."]}}